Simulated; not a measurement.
{"formula": "LiBaAuSe2", "space_group": "Cmme", "property": "Mössbauer parameters", "of": {"nucleus": "197Au"}, "method": {"name": "r²SCAN+rVV10", "program": "dft", "known_error": "Those of linear gold(I) were 11 to 38% too small, and those of square-planar gold(III) up to 1.9 mm/s off, most of all where the measured one is near zero."}, "notes": ["Spin–orbit coupling is left out, which can move the gradients at and beside Au. In our tests it moved some heavy elements' by next to nothing, and Bi's in Bi₂Se₃ by over half.", "The remaining notes are on the crystal's structure and ground state.", "The gap in r²SCAN+rVV10 is typically 20 to 30% too narrow, by our tests.", "With spin–orbit coupling a gap in r²SCAN+rVV10 is usually too narrow, so it needn't be nearer the real one than the gap without."], "structure": {"cell": {"a": 6.058, "b": 14.139, "c": 5.786}, "sites": [["Li", "4a", 0.25, 0, 0], ["Ba", "4g", 0, 0.25, 0.2697], ["Au", "4d", 0, 0, 0.5], ["Se", "8m", 0, 0.1279, 0.7803]], "relaxed_in": "r²SCAN+rVV10", "starting_structure": "a calculated one from the Alexandria database"}, "values": {"sites": {"Au": {"isomer_shift_mm_per_s": null, "quadrupole_splitting_mm_per_s": -4.91, "Vzz_1e21_V_per_m2": -42.4, "asymmetry": 0.75, "Vzz_axis": "towards a neighbouring Se"}}}, "ground_state": {"method": "r²SCAN+rVV10", "program": "dft", "energy_above_hull_meV_per_atom": 37, "magnetic_order": "none"}, "notes_on_the_results": {"notes": ["The parameters are for atoms at rest. Velocities are for the γ ray of 77.3 keV. The splitting has the sign of eQVzz, for the ground level's tabulated quadrupole moment Q of +547 mb (Stone, IAEA, INDC(NDS)-0833, 2021).", "At Au the isomer shift comes out as +1.97 mm/s.", "By Löwdin's projections in the DFT code, Au's d orbitals hold 9.71 electrons, and dxy + dx²−y² − (dxz + dyz)/2 − dz² is +0.19, with z along the axis of Vzz. These counts move charge from anions to cations, so they compare only between sites with like neighbours, and to about 0.03 electron. A positive imbalance makes Vzz more positive, but uneven p orbitals, which aren't counted, often outweigh it.", "The isomer shift is against a source in Pt, from the density at the nucleus by a straight line that is fitted to the measured shifts of 12 sites. It misses those by nearly a fifth of their range, so the shift isn't given as a value."]}, "run_times": {"this_property": ["r²SCAN+rVV10 single point with electric field gradients (10 atoms, 160 k-points): 16 s on 4 vCPUs (Intel Xeon).", "r²SCAN+rVV10 single point (10 atoms, 160 k-points): 47 s on 4 vCPUs (Intel Xeon).", "Together these used 4.2 vCPU-minutes."]}}